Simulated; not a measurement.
{"formula": "Zn2GeAs3", "space_group": "Cc", "property": "relaxed structure and formation energy", "method": {"name": "r²SCAN", "program": "dft", "known_error": "On compounds other than oxides and halides in our tests, it missed measured formation enthalpies by 0.06 eV per atom and volumes by 1.6% on average. Its competing phases and elements may have used any of our builds. Put on one zero, their energies agreed within 0.13 meV per atom in nine of ten, but about one magnetic run in fifty ended in another state."}, "notes": ["A learned potential took the relaxation's first steps, and DFT finished it. No distortion of lower symmetry was looked for, except any that an order of spins or orbitals brings, so the crystal may be unstable against one.", "The hull is built from a list of measured and predicted phases of these elements, in the same method. Most of those were relaxed by a learned potential and then loosely by DFT, which in a few left the potential's cell as it was.", "The states at the Fermi level are averaged over about 0.1 eV.", "A label such as Zn1 counts that element's sites, in the structure's order.", "The formation energy is relative to hcp Zn, diamond Ge and black As (not its usual form).", "Our list of phases has no other structure of this formula, so none was compared."], "structure": {"cell": {"a": 6.929, "b": 12.002, "c": 6.826, "beta": 109.23}, "sites": [["Zn", "4a", 0, 0.0828, 0], ["Zn", "4a", 0.0071, 0.2507, 0.5], ["Ge", "4a", 0.0109, 0.4163, 0.0059], ["As", "4a", 0.3761, 0.083, 0.125], ["As", "4a", 0.3795, 0.2491, 0.6216], ["As", "4a", 0.3806, 0.4151, 0.1223]], "relaxed_in": "r²SCAN", "before_relaxation": {"source": "a calculated one from the Alexandria database", "space_group": "Cc", "cell": {"a": 7.014, "b": 12.176, "c": 6.918, "beta": 109.14}, "sites": [["Zn", "4a", 0, 0.0826, 0], ["Zn", "4a", 0.0089, 0.2514, 0.5007], ["Ge", "4a", 0.0125, 0.4161, 0.0067], ["As", "4a", 0.3766, 0.0831, 0.1254], ["As", "4a", 0.381, 0.2496, 0.6228], ["As", "4a", 0.3829, 0.4146, 0.1229]]}}, "values": {"formation_energy_eV_per_atom": -0.167, "energy_above_hull_meV_per_atom": 60, "cohesive_energy_eV_per_atom": 2.74, "band_gap_eV": 0.0, "states_at_fermi_level_per_eV_per_atom": 0.36, "unenhanced_sommerfeld_coefficient_mJ_per_K2_per_mol_of_atoms": 0.84, "density_g_per_cm3": 5.31, "volume_Å3_per_atom": 22.33, "magnetic_order": "none", "dimensions_of_bonding": 3, "is_polar": true, "nearest_neighbours_Å": {"Ge–As": 2.42, "Zn–As": 2.43}, "neighbours": {"Zn1": "4 As (3 at 2.43 and 1 at 2.46 Å) [ZnAs₄ tetrahedron]", "Zn2": "4 As (1 at 2.43, 2 at 2.44 and 1 at 2.46 Å) [ZnAs₄ tetrahedron]", "Ge": "4 As (2 at 2.42 and 2 at 2.46 Å) [GeAs₄ tetrahedron]", "As1": "2 Ge at 2.46 Å and 2 Zn at 2.46 Å", "As2": "1 Ge at 2.42 Å and 3 Zn (1 at 2.43 and 2 at 2.44 Å)", "As3": "1 Ge at 2.42 Å and 3 Zn at 2.43 Å"}, "shortest_distances_of_other_pairs_Å": {"Zn–Ge": 3.92, "Zn–Zn": 3.95, "Ge–Ge": 3.96}, "lowest_mixture_of_other_formulas": [{"formula": "ZnGeAs2", "space_group": "I-42d", "share_of_atoms": 0.667, "formation_energy_eV_per_atom": -0.229, "structure_is_from": "the Materials Project"}, {"formula": "Zn3As2", "space_group": "I4_1/acd", "share_of_atoms": 0.208, "formation_energy_eV_per_atom": -0.221, "structure_is_from": "the Materials Project"}, {"formula": "ZnAs2", "space_group": "P2_1/c", "share_of_atoms": 0.125, "formation_energy_eV_per_atom": -0.223, "structure_is_from": "the Materials Project"}], "energy_above_that_mixture_meV_per_atom": 60}, "notes_on_the_results": {"notes": ["Through its 4 As, each Zn shares corners with 7 Zn (Zn–As–Zn 108 to 111°) and 5 Ge. Through its 4 As, Ge shares corners with 10 Zn and 2 Ge (Ge–As–Ge 107°).", "No lower state came from starting with parallel spins."]}, "run_times": {"relaxation_and_ground_state": ["The learned potential PET-MAD, first guess at the structure, which DFT may not use (12 atoms): 12 s on 4 vCPUs (AMD EPYC).", "r²SCAN single point, 2 runs (12 atoms): 27 s (5×5×5 k-mesh, light settings) and 36 s (36 k-points, spin-polarised) on 4 vCPUs (AMD EPYC).", "r²SCAN single point, 3 runs (12 atoms): from 16 s to 36 s (both of those: 5×5×5 k-mesh, spin-polarised, light settings) on 16 vCPUs (AMD EPYC), summing to 80 s.", "r²SCAN relaxation (12 atoms, 160 k-points, 4 steps): 21 s on 16 vCPUs (AMD EPYC).", "r²SCAN single point with band energies (12 atoms, 192 k-points, bands at 272 k-points): 65 s on 16 vCPUs (AMD EPYC).", "Together these used 49 vCPU-minutes."]}}